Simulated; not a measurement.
{"formula": "Zr2I5Cl", "space_group": "Amm2", "property": "effective masses", "method": {"name": "r²SCAN+rVV10 without spin–orbit coupling or phonons, as the bare bands' conductivity masses, averaged over each edge's carriers at 300 K", "program": "The DFT code and BoltzTraP2 26.3.1"}, "notes": ["A carrier's mass is the harmonic mean over directions.", "The distance to the next band is the least at one k-point, among the states within 0.1 eV of the edge.", "Coordinates of k are in the reciprocal axes of the conventional cell."], "caution": "Some of these results are doubtful; see the notes after them.", "values": {"electron_mass_mₑ": 1.2, "electron_masses_by_direction_mₑ": {"along b": 0.63, "along c": 1.4, "along a": 3.2}, "electron_density_of_states_mass_mₑ": 1.3, "effective_density_of_conduction_states_at_300_K_per_cm3": 3.7e+19, "conduction_bottom_at": "zone-boundary point k = (0, 1, 0)", "distance_to_the_next_conduction_band_eV": 0.38, "hole_mass_mₑ": 0.4, "hole_masses_by_direction_mₑ": {"along a": 0.14, "along b": 6.6, "along c": 15}, "hole_density_of_states_mass_mₑ": 2.6, "effective_density_of_valence_states_at_300_K_per_cm3": 1.1e+20, "valence_top_at": "zone-boundary point k = (0.5, 1, 0)", "distance_to_the_next_valence_band_eV": 2.27}, "structure": {"cell": {"a": 6.509, "b": 12.687, "c": 7.195}, "sites": [["Zr", "4c", 0.2668, 0, 0], ["I", "2a", 0, 0, 0.3268], ["I", "4d", 0, 0.158, 0.8223], ["I", "4e", 0.5, 0.1694, 0.1627], ["Cl", "2b", 0.5, 0, 0.7158]], "relaxed_in": "r²SCAN+rVV10", "starting_structure": "a calculated one from the Open Quantum Materials Database"}, "ground_state": {"method": "r²SCAN+rVV10", "program": "dft", "energy_above_hull_meV_per_atom": 10, "magnetic_order": "none"}, "notes_on_the_results": {"notes": ["The gap of these bands, 0.19 eV, is well under HSE06's with spin–orbit coupling, 0.71, so a light band's mass is probably too light.", "The remaining notes are on the crystal's structure and ground state.", "In r²SCAN+rVV10, a gap as narrow as this crystal's is often half the real one, or less."], "on_the_method": {"known_error": "These bands' gap is far from HSE06's, which our tests don't cover, and a light band's mass can then be off by a factor of two or more."}}, "run_times": {"this_property": ["r²SCAN+rVV10 single point with band energies (8 atoms, 96 k-points, bands at 42 k-points): 25 s on 4 vCPUs (Intel Xeon).", "r²SCAN+rVV10 single point with band energies, 5 runs (8 atoms, 96 k-points): from 17 s (bands at 250 k-points) to 37 s (bands at 320 k-points) on 16 vCPUs (Intel Xeon), summing to 2.0 min.", "BoltzTraP2, band interpolation and Boltzmann transport (8 atoms, 3 bands, 724 irreducible k-points): 23 s on 4 vCPUs (Intel Xeon).", "Together these used 36 vCPU-minutes."]}}